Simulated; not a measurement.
{"step": "NH3* + O* → NH2* + OH*", "face": "PtSi(011)", "about": "Part of a network of reactions for the thermal atomic layer deposition of PtSi on itself. The slab was cut from the crystal at rev-vdW-DF2's lattice (a = 5.657, b = 3.626, c = 5.967 Å), and is 8.2 Å thick, with its lowest 50% of atoms held and Si outermost. In rev-vdW-DF2 it had the lowest surface energy of 37 endings of 9 low-index faces that aren't polar, each in its smallest cell, at chemical potentials midway between those of the film's equilibria with its two neighbouring solids. In rev-vdW-DF2's tests of this slab with Cl, CO and an adatom, a finer k-mesh than the energies' moved an energy of adsorption by up to 0.02 eV (1.4%), and more held layers by 0.11 eV (9.7%), where the percentages are of those energies' mean size.", "method": "Plane-wave PAW DFT in our DFT code. rev-vdW-DF2 made the structures and vibrations, from starts that learned potentials proposed, and r²SCAN+rVV10, optB88-vdW and RPBE are single points on those structures. optB88-vdW is close kin to rev-vdW-DF2, so their agreement shows little, and RPBE has no dispersion, so it binds large fragments too weakly. A star marks what is adsorbed. Each fragment is alone in its cell on a clean face, where a film that grows is crowded and rough. Energies are electronic, with no zero-point energy unless they say so. The slab is Pt48Si48, with its lowest 48 atoms held, in a cell of 1.58 nm² by 22.5 Å, with a dipole correction. Its k-mesh is 2×2 shifted for structures and 2×2 shifted for energies, which are extrapolated from a Gaussian smearing of 0.2 eV. Each energy had a search for lower electronic states. rev-vdW-DF2's also tested for a magnet, and the other methods have spin only where it found one. Wavenumbers are with the slab held still, so by the reduced mass the stretch of a bond to one of its atoms is too low, by up to about half where that atom is much the lighter. Reactants and products are each at their lowest found, and apart, from runs that aren't among those timed here. Atoms count as bonded within 1.22 times the sum of their covalent radii plus 0.1 Å, and hollows of different stacking aren't told apart.", "search": "The learned potential PET-MAD began 18 scans and 40 guesses with the bonds half made, and refined the lowest, which it also tried at 24 other places. Another learned potential climbed from 32 copies of the lowest tops. DFT tried 2 of the lowest paths, and a lower one may exist. Moves between sites and conformers are taken to be faster than the step. One calculator jumped between all these structures, which is the likely cause of any warning on its trajectory's energy.", "known_errors": ["Against 15 barriers of small molecules on Ru, Rh, Ir and NiAl, derived from measurements (three are those of functionals that match molecular beams, one of them RPBE), the mean absolute error was 0.41 eV (46% of the mean size) in rev-vdW-DF2, 0.50 (55%) in r²SCAN+rVV10, 0.35 (39%) in optB88-vdW and 0.16 (18%) in RPBE. On average rev-vdW-DF2 put the 7 from the gas 0.56 eV (77%) too low, the 5 splittings on the surface 0.29 eV (31%) too low and the 3 recombinations 0.28 eV (22%) too high. In rev-vdW-DF2, 29 differences between them of over 0.2 eV (0.87 on average) were 58% off, and 86% had the right sign. So rev-vdW-DF2 missed our pass mark (0.2 eV and 25%, with differences under 50% off and 85% right in sign). RPBE met it. Trends between faces are barely tested. No measured case had a halogen, a precursor or a large ligand, or was on Mo or a silicide.", "A random 162 steps were searched again on PET-MAD alone, about three times as hard and from another seed. In rev-vdW-DF2 its top was over 0.1 eV lower (about 14% of a typical barrier) in 24, and that much higher in 11. Only 10 of the lower ones were converged saddles that lead to the products, and those were at most 0.5 eV lower.", "As a test of the program alone, VASP made r²SCAN+rVV10 single points on the same structures for 1099 steps of smaller fragments without spin. Its barriers differed from our DFT code's by a mean 0.004 eV (0.6% of their mean size), and by at most 0.03."], "outcome": "On the lowest proposed path DFT found no saddle, and its start relaxed straight to the products. The top is no stationary point: DFT relaxed it with its reacting coordinates held where PET-MAD's path was highest, and with springs on any other bond within the adsorbate that was about to part.", "top_above_the_reactants_eV": {"rev-vdW-DF2": -0.31, "r²SCAN+rVV10": -0.29, "optB88-vdW": -0.28, "RPBE": -0.42, "range": "0.14 eV, 43% of their mean size (0.03 eV without RPBE)"}, "reaction_energy_eV": {"rev-vdW-DF2": -1.02, "r²SCAN+rVV10": -1.12, "optB88-vdW": -0.98, "RPBE": -1.12, "range": "0.14 eV, 13% of their mean size (0.14 eV without RPBE)", "signs": "agree"}, "rates": {"about": "By transition-state theory, at kT/h over the highest in free energy of the top and the two sides, with no tunnelling, diffusion or count of equivalent paths. Where two fragments meet, a constant is per site, and is to be multiplied by both coverages. The adsorbate's atoms vibrate harmonically on a rigid slab, with imaginary modes and those under 50 cm⁻¹ raised to that, which understates the entropy of what is loosely bound.", "°C": [200, 300, 400], "forward": "In every method its free energy only falls, so it's at the theory's ceiling of kT/h, about 1e13 per s.", "backward": {"rev-vdW-DF2_zero_point_change_to_the_top_eV": 0.09, "rev-vdW-DF2_prefactor_over_the_top_at_300_°C_per_s": "2.5e+12", "log10_rate_constant_per_s": {"rev-vdW-DF2": [0.3, 2.3, 3.8], "r²SCAN+rVV10": [-0.8, 1.5, 3.1], "optB88-vdW": [0.7, 2.7, 4.1], "RPBE": [-0.8, 1.4, 3.0], "range": [1.5, 1.3, 1.1], "range_without_RPBE": [1.5, 1.2, 1.0]}}}, "in_rev-vdW-DF2": {"apart": {"NH3*": "N to 1 Si", "O*": "O to 2 Si", "NH2*": "N to 1 Si", "OH*": "O to 1 Si"}, "along_the_path": {"top": {"eV_against_the_top_on_the_structures_mesh": 0.0, "parting_N1–H3_Å": 1.02, "forming_H3–O5_Å": 2.55, "bonded": "N to 1 Si; O to 1 Si"}, "after": {"eV_against_the_top_on_the_structures_mesh": -0.78, "parting_N1–H3_Å": 2.55, "forming_H3–O5_Å": 0.98, "bonded": "N to 1 Si; O to 1 Si"}}, "at_the_top": {"bonds_to_the_slab_Å": {"N1–Si(s)": [1.94], "O5–Si(s)": [1.56]}, "own_bonds_Å": {"N1–H2": 1.03, "N1–H3": 1.02, "N1–H4": 1.03}, "bader_charge_e": -1.36, "bader_charges_e": {"N1": -1.25, "H2": 0.42, "H3": 0.46, "H4": 0.42, "O5": -1.41}, "work_function_eV": {"clean": 5.07, "with_it": 4.75}, "largest_move_of_a_slab_atom_Å": 0.21, "wavenumbers_cm-1": "186i 71i 100 138 145 397 707 733 858 1270 1563 1568 3302 3389 3474", "structure_Å": "N1 0.00 0.00 1.68; H2 -0.79 -0.43 2.18; H3 0.16 0.93 2.06; H4 0.84 -0.57 1.85; O5 0.54 3.42 1.61; Si(s) -0.35 0.11 -0.22; Si(s) 0.86 3.45 0.09"}}, "notes": ["Another path has a saddle in rev-vdW-DF2, at +0.84 eV from this top.", "In rev-vdW-DF2, r²SCAN+rVV10, optB88-vdW, RPBE the top lies below the reactants or the products, so the barrier is only the rise to the higher of those."], "notes_on_the_results": {"doubts": ["O* moves an atom of the slab by 1.6 Å, so it doesn't simply lie on the face as that was cut."]}, "run_times": ["a search for a fragment's poses with the learned potential PET-MAD (100 atoms): 108 s on 16 vCPUs (AMD EPYC).", "a search for a step's saddles with the learned potential PET-MAD (101 atoms): 1,809 s on 16 vCPUs (Intel Xeon).", "rev-vdW-DF2 search for a saddle and its ends in our DFT code, with the learned potential PET-MAD choosing the steps, 2 runs (101 atoms): 298 to 814 s each on 16 vCPUs (AMD EPYC, Intel Xeon).", "rev-vdW-DF2 relaxation of a slab in our DFT code (96 atoms): 43 s on 16 vCPUs (AMD EPYC).", "rev-vdW-DF2 single point on a slab in our DFT code, with a search for lower electronic states, 3 runs (96 to 101 atoms): 43 to 545 s each on 16 vCPUs (AMD EPYC, Intel Xeon).", "r²SCAN+rVV10 single point on a slab in our DFT code, with a search for lower electronic states, 2 runs (96 to 101 atoms): 204 to 386 s each on 16 vCPUs (AMD EPYC, Intel Xeon).", "optB88-vdW single point on a slab in our DFT code, with a search for lower electronic states, 2 runs (96 to 101 atoms): 53 to 54 s each on 16 vCPUs (AMD EPYC, Intel Xeon).", "RPBE single point on a slab in our DFT code, with a search for lower electronic states, 2 runs (96 to 101 atoms): 36 to 99 s each on 16 vCPUs (AMD EPYC, Intel Xeon).", "searches for saddles and their ends with a learned potential, and not DFT (101 atoms): 9 s on one shared H100.", "rev-vdW-DF2 force constants of an adsorbate by finite differences in our DFT code (101 atoms): 707 s on 16 vCPUs (AMD EPYC)."]}